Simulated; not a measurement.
{"material": "P4₂/nmc HfO₂(101) on P6₃/mmc Co(0001)", "what": "A dielectric film's permittivity, and the inverse capacitance of its ideal interface, calculated in r²SCAN+rVV10", "check_against_measurements": "The interface capacitance from this method failed its check against measurements, so it is only an ideal, abrupt interface's and shouldn't be taken for a real device's. On six measured capacitors it did worse than guessing, being about 60 m²/F too low for two of amorphous Al₂O₃, for which sapphire stood in, and from 7 too low to 9 too high for the others. The permittivities were far better than guessing, but also missed the bars that were set beforehand: the static one through a few crystals with soft modes, and the electronic one narrowly.", "cell": {"method": "Both lattices are from r²SCAN+rVV10 in VASP, and the electrode is strained to fit the film. This is the pair's smallest fit, whose faces needn't be those that would grow. The learned potential PET-MAD, with D3's dispersion, relaxed 32 placings and chose the endings and how the two lie. The potential has no spin, so it held the electrode rigid, with stand-ins for any Fe or Co. r²SCAN+rVV10 in our DFT code then relaxed the stack to 0.01 eV/Å, within any symmetry that it nearly had, and with the electrode's last 3 Å held where that potential left it. In DFT the electrode started as a ferromagnet. It wasn't searched for unstable modes, and nothing tests whether the two would react.", "film": {"bulk_lattice_lengths_A": [3.564, 3.564, 5.152], "atoms": 96, "thickness_between_outer_atoms_A": 22.5, "plane_at_the_interface_before_relaxing": "4 O"}, "electrode": {"bulk_lattice_lengths_A": [2.466, 2.466, 4.003], "atoms": 54, "thickness_between_outer_atoms_A": 10.7, "plane_at_the_interface_before_relaxing": "9 Co", "strain_in_the_plane": "−2.2% and −3.6%"}, "shortest_distance_across": "2.02 Å, from the electrode's Co to the film's O"}, "definitions": "The permittivity is along the film's normal. For a film of thickness t, 1/C per area is t/(ε ε₀) plus this one interface's inverse capacitance, and a capacitor's other interface adds its own. t counts from where the film would begin if all its atoms had the density of its middle, and each Å by which that plane is moved into the film adds 11.29/ε m²/F. A negative value only means that the film acts thinner than t. The added oxide thickness is the same quantity in Å of SiO₂. The electrode's imperfect screening is included. A small part of that, the Fermi level's rise within its bands, was worked out from its levels outside the program. Here t counts from 0.82 Å above the electrode's highest atom. Our DFT code's own output counts t from the input's dielectric_boundary, midway between the two sides, and lacks that small part, so it prints another value.", "with_relaxed_ions": {"method": "r²SCAN+rVV10, on 4×4 k-points with 0.15 eV of Gaussian smearing. A charged sheet over the film draws in 3×10¹² electrons per cm², and the values come from a straight line through the potential's change in the film. The ions relax in its field, at 0 K, with the film free along its normal and in shear but clamped in its plane. Constant forces cancel those that the first relaxation left.", "program": "Our DFT code (PAW, 500 eV)", "known_error": "The permittivity was a median of 4% from measurements at room temperature, on 39 crystals, but four of the five measured above 30 came out 18 to 110% too high. The inverse capacitance failed its check, and in trials on about 40 stacks a thicker film, a tighter relaxation or an electrode's finer k-mesh moved it by up to 0.8 m²/F, but for one that then fell into another structure.", "warnings": ["Some of these results are doubtful; see the notes after them."], "why_null": "The film is too thin or uneven for one permittivity, which varies by 9% in its middle.", "moment_of_the_cell_bohr_magnetons": 96.3, "errors_from_the_lines_bend_and_any_leak_alone": {"permittivity": 7.0, "inverse_capacitance_m2_per_F": 0.2}, "static_permittivity": null, "inverse_interface_capacitance_m2_per_F": 0.7, "added_oxide_thickness_A": 0.2, "notes_on_the_results": {"warnings": ["The gate stack's results may be inaccurate because the permittivity varies by 8.8% near the middle of the film. Use a thicker film of one material.", "So high a permittivity rests on a soft mode, and is very sensitive to the lattice and the temperature."]}}, "with_frozen_ions": {"method": "r²SCAN+rVV10, on 4×4 k-points with 0.15 eV of Gaussian smearing. A charged sheet over the film draws in 3×10¹² electrons per cm², and the values come from a straight line through the potential's change in the film. The ions are frozen.", "program": "Our DFT code (PAW, 500 eV)", "known_error": "The permittivity was 5% too high on average, against 36 measured crystals. This inverse capacitance wasn't compared with measurements. A k-mesh twice as fine moved it by up to 0.3 m²/F on ten electrodes. VASP repeated it within 0.5 on five of the six stacks that had a value in both codes.", "moment_of_the_cell_bohr_magnetons": 96.3, "errors_from_the_lines_bend_and_any_leak_alone": {"permittivity": 0.002, "inverse_capacitance_m2_per_F": 0.01}, "electronic_permittivity": 4.77, "inverse_interface_capacitance_m2_per_F": -0.6, "added_oxide_thickness_A": -0.2}, "bulk_crystal": {"method": "The dielectric response of the film's bulk crystal in r²SCAN+rVV10, along the film's normal, at 0 K and in a fixed cell", "program": "our DFT code", "known_error": "Against measurements, the electronic value was 5% too high on average (41 crystals). The static one was a median of 5% off (43), but up to 60% too high where a mode is soft, and over three times too high in rutile.", "warnings": ["Some of these results are doubtful; see the notes after them."], "pressure_at_this_lattice_GPa": 1.3, "static_permittivity": 66.3, "electronic_permittivity": 4.78, "notes_on_the_results": {"warnings": ["The static dielectric tensor may be off by 0.2% because a polar mode is soft. Rerun with .accuracy('high') and without any SCF tolerance, then compare the two tensors."]}}, "structure": {"about": "As relaxed above. The first 96 atoms are the film's.", "cell_in_the_plane_A": [[-7.128, 0.0], [-3.564, -6.265]], "symbols": "O O Hf Hf O O O O Hf Hf O O O O Hf Hf O O O O Hf Hf O O O O Hf Hf O O O O Hf Hf O O O O Hf Hf O O O O Hf Hf O O O O Hf Hf O O O O Hf Hf O O O O Hf Hf O O O O Hf Hf O O O O Hf Hf O O O O Hf Hf O O O O Hf Hf O O O O Hf Hf O O Co Co Co Co Co Co Co Co Co Co Co Co Co Co Co Co Co Co Co Co Co Co Co Co Co Co Co Co Co Co Co Co Co Co Co Co Co Co Co Co Co Co Co Co Co Co Co Co Co Co Co Co Co Co", "positions_A": "-5.67 -2.37 40.39; -7.45 -5.80 40.19; -7.45 -3.53 39.46; -5.67 -0.48 39.56; -5.67 -4.41 38.88; -7.46 -1.65 38.65; -5.67 -0.27 37.49; -7.45 -3.77 37.25; -7.45 -1.50 36.60; -5.67 -4.66 36.65; -5.67 -2.37 36.02; -7.45 -5.88 35.75; -5.67 -4.47 34.57; -7.45 -1.75 34.27; -7.45 -5.73 33.68; -5.67 -2.61 33.69; -5.67 -0.32 33.10; -7.45 -3.87 32.80; -5.67 -2.44 31.63; -7.45 -6.00 31.33; -7.45 -3.71 30.75; -5.67 -0.58 30.74; -5.67 -4.56 30.16; -7.45 -1.86 29.86; -5.67 -0.42 28.69; -7.45 -3.98 28.39; -7.45 -1.70 27.80; -5.67 -4.83 27.80; -5.67 -2.53 27.19; -7.45 0.16 26.92; -5.67 -4.67 25.75; -7.46 -1.96 25.45; -7.45 -5.95 24.86; -5.67 -2.81 24.86; -5.68 -0.54 24.30; -7.44 -4.08 23.98; -5.67 -2.64 22.77; -7.41 0.07 22.50; -7.45 -3.91 21.94; -5.67 -0.80 21.95; -5.70 -4.85 21.56; -7.53 -2.03 21.04; -5.67 -0.68 19.91; -7.35 -4.14 19.59; -7.44 -1.90 19.02; -5.74 -4.95 18.68; -5.60 -2.75 18.36; -7.02 -0.16 17.86; -2.11 -2.37 40.39; -3.89 -5.80 40.19; -3.89 -3.53 39.46; -2.11 -0.48 39.56; -9.23 -4.41 38.88; -3.89 -1.65 38.65; -2.11 -0.27 37.49; -3.89 -3.77 37.25; -3.89 -1.50 36.60; -9.23 -4.66 36.65; -2.11 -2.37 36.02; -3.89 -5.88 35.75; -9.24 -4.47 34.57; -3.89 -1.75 34.27; -3.89 -5.73 33.69; -2.11 -2.61 33.69; -2.11 -0.32 33.09; -3.89 -3.87 32.80; -2.11 -2.44 31.63; -3.89 -6.00 31.33; -3.89 -3.72 30.75; -2.11 -0.58 30.75; -9.23 -4.56 30.15; -3.89 -1.86 29.86; -2.11 -0.42 28.69; -3.89 -3.98 28.39; -3.89 -1.69 27.81; -9.24 -4.82 27.79; -2.11 -2.55 27.23; -3.89 0.16 26.91; -9.24 -4.66 25.74; -3.88 -1.95 25.44; -3.89 -5.93 24.87; -2.11 -2.81 24.84; -2.10 -0.50 24.23; -3.90 -4.08 23.97; -2.10 -2.64 22.81; -3.93 0.03 22.52; -3.91 -3.95 21.90; -2.10 -0.74 21.87; -9.21 -4.73 21.24; -3.79 -2.07 20.99; -2.05 -0.52 19.70; -4.02 -4.43 19.64; -3.90 -1.76 18.99; -9.26 -5.00 19.06; -2.17 -2.86 18.69; -4.05 0.09 18.05; -6.99 -1.51 6.00; -5.80 -0.82 8.07; -6.99 -1.55 10.14; -5.80 -0.83 12.15; -6.99 -1.55 14.22; -5.85 -0.85 16.18; -2.24 -1.51 6.00; -1.05 -0.82 8.07; -2.24 -1.55 10.14; -1.06 -0.84 12.15; -2.24 -1.59 14.30; -1.06 -0.82 16.25; -4.61 -1.51 6.00; -3.43 -0.82 8.07; -4.62 -1.54 10.15; -3.42 -0.84 12.15; -4.62 -1.56 14.24; -3.44 -0.83 16.23; -9.37 -5.69 6.00; -8.18 -5.00 8.07; -9.37 -5.72 10.15; -8.18 -5.01 12.15; -9.36 -5.73 14.27; -8.13 -5.06 16.28; -4.61 -5.69 6.00; -3.43 -5.00 8.07; -4.61 -5.72 10.15; -3.42 -5.00 12.18; -4.61 -5.76 14.19; -3.44 -5.03 16.28; -6.99 -5.69 6.00; -5.80 -5.00 8.07; -6.99 -5.72 10.14; -5.80 -5.01 12.13; -7.00 -5.75 14.20; -5.77 -4.99 16.04; -8.18 -3.60 6.00; -6.99 -2.91 8.07; -8.18 -3.64 10.14; -7.00 -2.92 12.14; -8.21 -3.65 14.26; -7.03 -2.98 16.11; -3.43 -3.60 6.00; -2.24 -2.91 8.07; -3.43 -3.64 10.14; -2.24 -2.92 12.15; -3.42 -3.64 14.34; -2.21 -2.95 16.68; -5.80 -3.60 6.00; -4.61 -2.91 8.07; -5.80 -3.63 10.14; -4.61 -2.92 12.14; -5.79 -3.63 14.15; -4.68 -2.93 16.27"}, "run_times": ["structure search with the learned potential PET-MAD and D3 (150 atoms): 349 s on 16 vCPUs (AMD EPYC).", "r²SCAN+rVV10 relaxation of the stack in our DFT code (150 atoms): 1,898 s on 32 vCPUs (AMD EPYC).", "r²SCAN+rVV10 gating of the stack with frozen ions in our DFT code (150 atoms): 2,100 s on 60 vCPUs (Intel Xeon).", "r²SCAN+rVV10 gating of the stack with relaxed ions in our DFT code (150 atoms): 13,545 s on 60 vCPUs (Intel Xeon).", "r²SCAN+rVV10 dielectric response of the bulk crystal in our DFT code (6 atoms): 34 s on 16 vCPUs (AMD EPYC)."]}